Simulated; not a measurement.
{"reaction": "Hf(SiH3)(OMe)3 → Hf(OMe)3 + SiH3", "what": "Loss of SiH3 from trimethoxo(silyl)hafnium as a radical, in the gas", "ligands": {"SiH3": "silyl", "OMe": "methoxo"}, "about": "Each species is calculated as one uncharged molecule in vacuum, in its lowest form found, whatever its form in a real solid, liquid or vapour. Molecules are chosen to fill series, and some have never been made.", "series": ["Loss of SiH3 from M(SiH3)(OMe)3 as a radical, in the gas", "Loss of X from Hf(OMe)3X as a radical, in the gas", "Loss of SiH3 from Hf(SiH3)Z3 as a radical, in the gas"], "method": {"program": "The DFT code, in Gaussian basis sets, with all electrons and scalar relativity (X2C).", "structures": "Shapes, conformers and spins were searched with the learned potential OrbMol-v2. The lowest few of each spin were then relaxed in PBE0-D3(BJ), which also gave the harmonic vibrations. That used x2c-TZVPPall on C and H, and the energies' basis on other atoms.", "energies": "Single points on those structures, each with a search for lower electronic states, in x2c-TZVPPall (quadruple zeta from K on) with added diffuse functions, and with no counterpoise correction. Open shells are unrestricted, and so is a singlet where that lowers it. Each species has the spin that is lowest in ωB97M-V, which is the main method. ωB97M(2) is a double hybrid. Its second-order term can fail badly for a partly filled d shell, above all in the first row.", "CCSD(T)": "On restricted Hartree–Fock orbitals, in x2c-TZVPPall, plus MP2's change on going to x2c-QZVPPall with added diffuse functions. Hf to Hg instead have cc-pwCVTZ-PP and cc-pwCVQZ-PP, with core potentials. The valence is correlated, with any shells just under it, and the rest is frozen. It isn't extrapolated to a complete basis.", "thermal_terms": "An ideal gas at 1 bar, of rigid rotors with PBE0-D3(BJ)'s unscaled harmonic vibrations. The entropy of modes under about 100 cm⁻¹ is damped by Grimme's formula. Only one conformer counts, so entropies and free energies of floppy molecules are rough. All the methods share these terms, and the spin–orbit shift.", "charges_and_bond_orders": "Intrinsic charges and spin populations come from the DFT code's own form of intrinsic atomic orbitals, and bond orders are Wiberg–Mayer indices in similar orbitals.", "spin_orbit_coupling": "Its shift is that of self-consistent two-component PBE0, in a triple-zeta basis with spin–orbit core potentials on heavy atoms. A light degenerate radical has its first-order lowering instead, and a free F, Cl or Br atom has its hydride's shift plus that lowering (an atom's from the DFT code's built-in PBE atom)."}, "check_against_measurements": "This reaction counts as unchecked, as the check had too few cases like it. On 30 measured transition metals' bond enthalpies (nearly all to F, Cl or methyl, and none of them to Zr or Hf), ωB97M-V is off by a mean of 18 kJ/mol (4.8%), and passes the marks that were set beforehand.", "check_of_the_search": "Of 139 random reactions that were searched again, with 2.5 times the effort and other random starts, 0 of 263 species and 2 of 32 saddles came out over 4 kJ/mol lower. The largest fall in a barrier was 41 kJ/mol (13%). The reaction enthalpies moved by a mean of 0.1 kJ/mol (0.04%). That leaves out 1 whose repeat hadn't ended.", "products_less_reactants": {"enthalpy_at_298_K_kJ_per_mol": {"ωB97M-V": 283.6, "PBE0-D3(BJ)": 272.1, "r²SCAN-D4": 260.0, "ωB97M(2)": 279.3, "CCSD(T)": 279.1}, "agreement": "The 5 values agree on its sign. They span 24 kJ/mol, or 8% of ωB97M-V's.", "its_parts_kJ_per_mol": {"ωB97M-V electronic energy": 290.3, "spin–orbit shift": 0.2, "PBE0-D3(BJ) zero-point energy": -8.5, "heating to 298 K": 1.5}, "PBE0-D3(BJ)_entropy_at_298_K_J_per_mol_K": 167, "ωB97M-V_Gibbs_energy_at_1_bar_kJ_per_mol": {"298 K": 234, "500 K": 198, "700 K": 163}, "D3(BJ)_dispersion's_part_of_PBE0's_value_kJ_per_mol": 8.7}, "the_broken_bond_in_PBE0-D3(BJ)": {"ligand": "SiH3", "distances_Å": {"Hf–Si": 2.744}, "bond_order": 0.84, "relaxed_force_constant_N_per_m": 109, "ligand's_intrinsic_charge_e": -0.38, "ligand's_Bader_charge_e": -0.49, "electronic_energy_to_part_the_unrelaxed_fragments_kJ_per_mol": 295, "their_relaxation_afterwards_kJ_per_mol": {"the rest": -10, "the ligand": -7}}, "ceilings_on_the_rate": {"method": "A rough ceiling, as no path was searched: the equilibrium constant, times the rate at which the two products would rejoin if every collision of hard spheres 5 Å across did so, and at most kT/h. A barrier to rejoining, a change of spin or the need to line up makes the real rate lower, perhaps by powers of ten. It's the forward rate alone, in the high-pressure limit, so a small molecule at a reactor's pressure can be far slower, and a surface far faster. The rates aren't checked against measurements, and an error of 10 kJ/mol changes one 8-fold at 300 °C. The methods share their entropies, whose error can be tenfold too, and isn't in the spread.", "200 °C": {"log10_of_the_rate_per_s": {"ωB97M-V": -12.5, "PBE0-D3(BJ)": -11.3, "r²SCAN-D4": -9.9, "ωB97M(2)": -12.0, "CCSD(T)": -12.0}, "spread_across_methods_in_powers_of_ten": 2.6, "in_ωB97M-V": {"set_by": "the products' parting", "ΔH_kJ_per_mol": 282, "log10_of_the_prefactor_of_exp(−ΔH/RT)_per_s": 18.6}}, "300 °C": {"log10_of_the_rate_per_s": {"ωB97M-V": -7.1, "PBE0-D3(BJ)": -6.0, "r²SCAN-D4": -4.9, "ωB97M(2)": -6.7, "CCSD(T)": -6.6}, "spread_across_methods_in_powers_of_ten": 2.1, "in_ωB97M-V": {"set_by": "the products' parting", "ΔH_kJ_per_mol": 280, "log10_of_the_prefactor_of_exp(−ΔH/RT)_per_s": 18.5}}, "400 °C": {"log10_of_the_rate_per_s": {"ωB97M-V": -3.2, "PBE0-D3(BJ)": -2.3, "r²SCAN-D4": -1.4, "ωB97M(2)": -2.9, "CCSD(T)": -2.9}, "spread_across_methods_in_powers_of_ten": 1.8, "in_ωB97M-V": {"set_by": "the products' parting", "ΔH_kJ_per_mol": 279, "log10_of_the_prefactor_of_exp(−ΔH/RT)_per_s": 18.4}}}, "species": [{"species": "Hf(SiH3)(OMe)3", "name": "trimethoxo(silyl)hafnium", "formula": "C3H12HfO3Si", "spin": "singlet", "starts_relaxed": {"by the learned potential": 32, "by DFT, until clearly higher": 1}, "in_PBE0-D3(BJ)": {"bonds_to_the_centre": [{"ligand": "SiH3", "count": 1, "distances_Å": {"Hf–Si": 2.744}, "bond_order": 0.84, "relaxed_force_constant_N_per_m": 109, "ligand's_intrinsic_charge_e": -0.38}, {"ligand": "OMe", "count": 3, "distances_Å": {"Hf–O": 1.9}, "bond_order": 1.04, "relaxed_force_constant_N_per_m": 425, "ligand's_intrinsic_charge_e": -0.34}], "angles_degrees": {"O–Hf–O": [114], "O–Hf–Si": [104, 105]}, "centre's_charge_e": {"intrinsic": 1.41, "Bader": 2.44}, "dipole_moment_D": 3.99, "highest_filled_level_eV": -6.67, "orbital_gap_eV": 6.2, "zero_point_energy_kJ_per_mol": 388.5, "entropy_at_298_K_J_per_mol_K": 532, "strongest_harmonic_infrared_bands_[cm⁻¹,km/mol]": [[853, 285], [1219, 1281], [2157, 346], [3017, 321], [3088, 178]], "atoms_Å": "Hf 0.000 0.000 0.000; Si -1.763 -0.436 2.056; H -1.388 0.276 3.318; H -3.158 0.014 1.750; H -1.889 -1.877 2.440; C -1.141 -1.689 -2.579; O -0.703 -1.000 -1.455; H -0.922 -1.124 -3.490; H -0.651 -2.665 -2.651; H -2.221 -1.849 -2.526; C 2.919 -1.082 1.056; O 1.661 -0.649 0.659; H 3.563 -0.232 1.300; H 3.397 -1.663 0.262; H 2.837 -1.716 1.943; C -0.024 3.240 -0.553; O -0.046 1.881 -0.266; H -0.332 3.423 -1.587; H -0.709 3.775 0.109; H 0.981 3.649 -0.413"}}, {"species": "Hf(OMe)3", "name": "trimethoxohafnium", "formula": "C3H9HfO3", "spin": "doublet", "⟨S²⟩_in_ωB97M-V": 0.751, "starts_relaxed": {"by the learned potential": 32, "by DFT, until clearly higher": 1}, "in_PBE0-D3(BJ)": {"bonds_to_the_centre": [{"ligand": "OMe", "count": 3, "distances_Å": {"Hf–O": 1.909}, "bond_order": 1.01, "relaxed_force_constant_N_per_m": 411, "ligand's_intrinsic_charge_e": -0.38}], "angles_degrees": {"O–Hf–O": [120]}, "centre's_charge_e": {"intrinsic": 1.15, "Bader": 2.07}, "centre's_intrinsic_spin_population": 1.04, "dipole_moment_D": 0.01, "highest_filled_level_eV": -4.47, "orbital_gap_eV": 3.16, "zero_point_energy_kJ_per_mol": 324.6, "entropy_at_298_K_J_per_mol_K": 483, "strongest_harmonic_infrared_bands_[cm⁻¹,km/mol]": [[174, 31], [493, 152], [1222, 1393], [3010, 346], [3079, 203]], "atoms_Å": "Hf 0.000 0.000 0.000; C -3.050 -1.047 0.682; O -1.767 -0.606 0.394; H -3.733 -0.807 -0.138; H -3.430 -0.573 1.593; H -3.061 -2.131 0.830; C 1.439 -0.848 -2.841; O 0.834 -0.495 -1.644; H 0.697 -1.205 -3.563; H 2.171 -1.646 -2.682; H 1.959 0.009 -3.280; C 1.607 1.897 2.164; O 0.934 1.097 1.252; H 0.916 2.586 2.661; H 2.382 2.488 1.666; H 2.087 1.282 2.932"}}, {"species": "SiH3", "name": "silyl radical", "formula": "H3Si", "smiles": "[SiH3]", "spin": "doublet", "⟨S²⟩_in_ωB97M-V": 0.751}], "run_times": ["search over shapes, conformers and spins, with the learned potential OrbMol-v2, 3 runs (4 to 20 atoms): 11 to 96 s each on 4 vCPUs (AMD EPYC).", "PBE0-D3(BJ) relaxations and vibrations, in the DFT code, 2 runs (16 to 20 atoms): 288 to 372 s each on 8 vCPUs (AMD EPYC).", "single points in four functionals, with PBE0's charges and bond orders, in the DFT code, 2 runs (16 to 20 atoms): 140 to 175 s each on 8 vCPUs (AMD EPYC).", "PBE0-D3(BJ) relaxations and vibrations, in the DFT code (4 atoms): 9 s on 4 vCPUs (AMD EPYC).", "single points in four functionals, with PBE0's charges and bond orders, in the DFT code (4 atoms): 11 s on 4 vCPUs (AMD EPYC).", "PBE0 single points without and with spin–orbit coupling, in the DFT code, 2 runs (16 to 20 atoms): 28 to 48 s each on 8 vCPUs (AMD EPYC).", "CCSD(T) in a triple-zeta basis, and MP2 in a quadruple-zeta one, in the DFT code, 2 runs (16 to 20 atoms): 540 to 1,003 s each on 32 vCPUs (AMD EPYC).", "CCSD(T) in a triple-zeta basis, and MP2 in a quadruple-zeta one, in the DFT code, in which at least one calculation stopped for want of memory (16 atoms): 110 s on 16 vCPUs (AMD EPYC).", "PBE0 single points without and with spin–orbit coupling, in the DFT code (4 atoms): 4 s on 4 vCPUs (AMD EPYC).", "CCSD(T) in a triple-zeta basis, and MP2 in a quadruple-zeta one, in the DFT code (4 atoms): 4 s on 4 vCPUs (AMD EPYC).", "PBE0-D3(BJ) single points of the two unrelaxed fragments, in the DFT code (16 atoms): 19 s on 8 vCPUs (AMD EPYC)."]}